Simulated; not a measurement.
{"formula": "FrLaZnSe3", "space_group": "Cmcm", "property": "spin–orbit splittings at the band edges", "method": {"name": "r²SCAN with spin–orbit coupling", "program": "dft", "known_error": "In our tests on 11 semiconductors with no atom heavier than tellurium, r²SCAN's split-off energies were typically 5% under the measured ones (in Carrier and Wei, arXiv:cond-mat/0403409), while its gaps are usually too narrow, and its spin splittings have had only one test against measurement (Sakano et al., arXiv:1205.3005)."}, "notes": ["The bands, and so the gap, were made self-consistent with spin–orbit coupling, with no atom moved.", "The crystal has an inversion, which with time reversal keeps every level twofold, so no band's spins are split.", "The remaining notes are on the crystal's structure and ground state.", "Nearly all the compounds of Fr from which the hull is built are copies of like elements' compounds, so a missing competing phase is likelier than usual.", "The gap in r²SCAN+rVV10 is typically 20 to 30% too narrow, by our tests.", "With spin–orbit coupling a gap in r²SCAN+rVV10 is usually too narrow, so it needn't be nearer the real one than the gap without."], "caution": "Some of these results are doubtful; see the notes after them.", "structure": {"cell": {"a": 4.314, "b": 16.018, "c": 11.452}, "sites": [["Fr", "4c", 0, 0.2609, 0.25], ["La", "4a", 0, 0, 0], ["Zn", "4c", 0, 0.5413, 0.25], ["Se", "4c", 0, 0.9485, 0.25], ["Se", "8f", 0, 0.3796, 0.5688]], "relaxed_in": "r²SCAN+rVV10", "starting_structure": "a guess, made by putting other elements into another crystal's structure, with its cell estimated from like compounds, by learned potentials and a fit to DFT's volumes"}, "values": {"r²SCAN_gap_without_the_coupling_eV": 2.54, "r²SCAN_gap_with_the_coupling_eV": 2.44, "valence_top_at": "Γ", "conduction_bottom_at": "Γ", "valence_spin_splitting_meV": 0, "valence_spin_splitting_coefficient_α_eV_Å": 0, "conduction_spin_splitting_meV": 0, "conduction_spin_splitting_coefficient_α_eV_Å": 0}, "ground_state": {"method": "r²SCAN+rVV10", "program": "dft", "energy_above_hull_meV_per_atom": 0, "magnetic_order": "none"}, "notes_on_the_results": {"notes": ["Without the coupling, the valence edge at Γ has three levels within 105 meV. With it, the second pair of levels there lies 61 meV lower than the first, and the third 173 meV lower. The closest fit to one threefold level has a split-off energy of 122 meV. That doesn't count as a value, since without the coupling another level lies only 72 meV beyond them, and may be among those pairs.", "Without the coupling, the conduction edge isn't a threefold level that lies clear of the other bands, so it gets no split-off energy."]}, "run_times": {"this_property": ["r²SCAN single point, 2 runs (12 atoms): 30 s (24 k-points) and 57 s (120 k-points) on 4 vCPUs (Intel Xeon).", "r²SCAN single point with band energies (12 atoms, 24 k-points, bands at 49 k-points): 23 s on 16 vCPUs (Intel Xeon).", "r²SCAN single point with band energies (12 atoms, 24 k-points, bands at 4 k-points): 25 s on 4 vCPUs (Intel Xeon).", "r²SCAN+SOC single point with band energies (12 atoms, 24 k-points, with a search for the band edges over many further k-points): 9.7 min on 16 vCPUs (Intel Xeon).", "Together these used 2.8 vCPU-hours."]}}